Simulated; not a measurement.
{"formula": "Cs2CeCl6", "space_group": "P-3m1", "property": "surface energy and band edges", "of": {"face": "(1 0 -1 0)", "termination": "CsCl, with 2 Cl at 1.07 Å beneath it as cut"}, "method": {"name": "r²SCAN+rVV10 on a slab, with HSE06 for the band edges that are marked so", "program": "dft", "known_error": "In our tests on ten faces, ionisation energies were on average 0.4 eV off in HSE06 and 0.8 in r²SCAN, and up to 1.1 and 1.7 too low (MgO), and seven faces' affinities 0.3 and 0.4 eV off on average, and up to 0.9 and 1.2; the surface energy is untested."}, "notes": ["The cut breaks 18.0 Cs–Cl (3.62 to 3.72 Å) bonds per nm², for the two new faces together.", "The slab is bare and stoichiometric. A learned potential (PET-OMat) chose its cut and starting positions, from which r²SCAN+rVV10 relaxed it, with its middle held. A reconstruction may have been missed.", "The remaining notes are on the crystal's structure and ground state.", "The gap of a halide in r²SCAN+rVV10 is typically 25 to 35% too narrow, by our tests."], "structure": {"cell": {"a": 7.43, "c": 5.969}, "sites": [["Cs", "2d", "1/3", "2/3", 0.2633], ["Ce", "1a", 0, 0, 0], ["Cl", "6i", 0.1696, 0.8304, 0.757]], "relaxed_in": "r²SCAN+rVV10", "starting_structure": "a calculated one from the Materials Project", "slab": {"atoms": 27, "thickness_A": 19.3, "surface_cell": {"a": 5.97, "b": 7.43, "gamma": 90.0}}}, "values": {"surface_energy_J_per_m2": 0.2, "ionisation_energy_eV": 6.81, "electron_affinity_eV": 4.95, "ionisation_energy_hse06_eV": 7.36, "electron_affinity_hse06_eV": 4.15, "gap_at_face_eV": 1.86, "tensile_surface_stress_averaged_over_directions_N_per_m": -0.1, "outer_atoms_move_out_from_slab_middle_A": {"Cl": -0.02, "Cs": -0.28}}, "ground_state": {"method": "r²SCAN+rVV10", "program": "dft", "energy_above_hull_meV_per_atom": 0, "magnetic_order": "none"}, "run_times": {"this_property": ["The learned potential PET-OMat, first guess at the structure, which DFT may not use (9 atoms): 8 s on 4 vCPUs (AMD EPYC).", "The learned potential PET-OMat, screening and relaxations of candidate slabs, 3 runs (at most 128 atoms): from 32 s (1 face) to 2.6 min (12 faces) on 16 vCPUs, summing to 3.7 min.", "r²SCAN+rVV10 relaxation in a fixed cell, 6 runs (9 k-points, cell with vacuum): from 13 s (36 atoms, 2 steps) to 26 s (27 atoms, 5 steps) on 16 vCPUs, summing to 1.9 min.", "r²SCAN+rVV10 single point, 8 runs: from 10 s (9 atoms, 45 k-points) to 37 s (27 atoms, 9 k-points, cell with vacuum) on 4 vCPUs (Intel Xeon), summing to 3.0 min.", "r²SCAN+rVV10 single point, 4 runs (cell with vacuum): from 10 s (36 atoms, 9 k-points) to 19 s (45 atoms, 9 k-points) on 16 vCPUs (AMD EPYC), summing to 59 s.", "r²SCAN+rVV10 single point with band energies, 3 runs (cell with vacuum): from 14 s (36 atoms, 9 k-points, bands at 7 k-points) to 31 s (45 atoms, 9 k-points, bands at 15 k-points) on 16 vCPUs, summing to 70 s.", "r²SCAN+rVV10 single point with band energies (9 atoms, 36 k-points, bands at 1 k-point): 9 s on 4 vCPUs (Intel Xeon).", "HSE06 single point with band energies (9 atoms, 36 k-points, bands at 1 k-point): 45 s on 16 vCPUs (AMD EPYC).", "HSE06 single point, 3 runs (cell with vacuum): from 1.9 min (18 atoms, 6 k-points) to 6.8 min (27 atoms, 4 k-points) on 16 vCPUs (AMD EPYC), summing to 11 min.", "Together these used 5.4 vCPU-hours.", "These runs were for 3 cuts of its faces together."]}}